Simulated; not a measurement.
{"formula": "GdY3O6", "space_group": "C2", "property": "dielectric response", "method": {"name": "r²SCAN finite displacements for the vibrations and the Born charges, by forces and Berry phases, and HSE06 perturbation theory for the electronic permittivity, at 0 K, in its magnetic order", "program": "dft", "known_error": "In our tests of this method on magnetic insulators in which HSE06 gave a value, most of them with a U, the electronic permittivity was typically 5% from the measured one (12 crystals, whose mean errors reached 10%), and the static one typically 7% (15, many measured at room temperature, whose mean errors reached 21%)."}, "notes": ["Perturbation theory here doesn't take r²SCAN with spin, so the electronic permittivity is HSE06's, on the same structure.", "The indices and the reflectance, at normal incidence, hold well below the gap and above the vibrations, and the polarisability is by Clausius and Mossotti's relation.", "Tensors have x along a and y in the plane of a and b, and a Born tensor is that of the atom at its site's listed position, with a row for each direction of the field. An element's sites are numbered in the structure's order.", "The listed frequencies are harmonic, at Γ and transverse, with each degenerate set given once. Stability away from Γ wasn't calculated.", "The static permittivity is for a cell that keeps its shape, so it leaves out any part from a piezoelectric strain.", "The remaining notes are on the crystal's structure and ground state.", "The gap in r²SCAN is typically 20 to 30% too narrow, by our tests.", "r²SCAN can choose the wrong magnetic order, or give one to a crystal that really has none."], "caution": "The crystal's structure or ground state is in some doubt; see the notes after the results.", "values": {"static_permittivity": 12.9, "electronic_permittivity": 3.56, "ionic_permittivity": 9.34, "refractive_index": 1.89, "principal_refractive_indices": [1.886, 1.886, 1.886], "birefringence": 0.0, "reflectance_below_the_gap": 0.094, "electronic_polarisability_Å3_per_formula_unit": 16.6, "static_permittivity_tensor": [[12.9, 0, 0], [0, 12.8, 0], [0, 0, 12.9]], "electronic_permittivity_tensor": [[3.56, 0, 0], [0, 3.56, 0], [0, 0, 3.56]], "born_charges_e": [{"site": "Gd1", "mean": 3.71, "tensor": [[4.18, 0, 0.18], [0, 3.57, 0], [0.2, 0, 3.38]]}, {"site": "Gd2", "mean": 3.71, "tensor": [[3.4, 0, 0.17], [0, 3.58, 0], [0.12, 0, 4.16]]}, {"site": "Gd3", "mean": 3.71, "tensor": [[3.76, 0.29, -0.23], [0.27, 3.62, -0.25], [-0.21, -0.3, 3.76]]}, {"site": "Y1", "mean": 3.63, "tensor": [[3.32, 0, 0.17], [0, 3.49, 0], [0.17, 0, 4.09]]}, {"site": "Y2", "mean": 3.64, "tensor": [[4.06, 0, 0.1], [0, 3.5, 0], [0.14, 0, 3.34]]}, {"site": "Y3", "mean": 3.63, "tensor": [[3.67, -0.27, -0.21], [-0.22, 3.56, 0.24], [-0.22, 0.26, 3.67]]}, {"site": "Y4", "mean": 3.79, "tensor": [[3.34, -0.64, 0.01], [-0.63, 3.78, 0.04], [0.04, -0.02, 4.25]]}, {"site": "Y5", "mean": 3.79, "tensor": [[4.25, 0.03, 0.04], [-0.04, 3.78, 0.63], [0.01, 0.64, 3.34]]}, {"site": "Y6", "mean": 3.64, "tensor": [[3.56, -0.29, 0.06], [-0.3, 3.87, -0.3], [0.05, -0.26, 3.48]]}, {"site": "Y7", "mean": 3.64, "tensor": [[3.49, -0.2, 0.04], [-0.24, 3.87, -0.24], [0.04, -0.23, 3.57]]}, {"site": "O1", "mean": -2.45, "tensor": [[-2.36, -0.36, 0.04], [-0.26, -2.69, 0.01], [0.02, -0.03, -2.31]]}, {"site": "O2", "mean": -2.47, "tensor": [[-2.27, 0.03, 0.01], [-0.01, -2.74, 0.32], [0.04, 0.4, -2.4]]}, {"site": "O3", "mean": -2.46, "tensor": [[-2.34, 0.02, 0.03], [0.05, -2.7, -0.24], [0.06, -0.35, -2.34]]}, {"site": "O4", "mean": -2.48, "tensor": [[-2.38, 0.4, 0.06], [0.31, -2.75, -0.05], [0.02, -0.01, -2.31]]}, {"site": "O5", "mean": -2.45, "tensor": [[-2.71, -0.16, -0.24], [-0.18, -2.35, -0.13], [-0.15, -0.07, -2.29]]}, {"site": "O6", "mean": -2.45, "tensor": [[-2.34, 0.04, -0.15], [0.09, -2.36, 0.18], [-0.24, 0.16, -2.66]]}, {"site": "O7", "mean": -2.47, "tensor": [[-2.27, -0.1, -0.15], [-0.16, -2.36, -0.21], [-0.26, -0.22, -2.79]]}, {"site": "O8", "mean": -2.48, "tensor": [[-2.74, 0.22, -0.25], [0.21, -2.37, 0.13], [-0.16, 0.07, -2.33]]}, {"site": "O9", "mean": -2.44, "tensor": [[-2.7, -0.12, 0.18], [-0.22, -2.29, 0.15], [0.14, 0.11, -2.33]]}, {"site": "O10", "mean": -2.46, "tensor": [[-2.29, -0.11, 0.13], [-0.15, -2.3, 0.18], [0.18, 0.1, -2.8]]}, {"site": "O11", "mean": -2.46, "tensor": [[-2.36, 0.04, 0.14], [0.08, -2.32, -0.23], [0.19, -0.13, -2.69]]}, {"site": "O12", "mean": -2.48, "tensor": [[-2.79, 0.1, 0.2], [0.19, -2.32, -0.09], [0.14, -0.04, -2.33]]}], "infrared_active_frequencies_cm-1": [98, 104, 105, 107, 110, 116, 118, 118, 119, 121, 122, 128, 138, 138, 146, 151, 152, 155, 155, 156, 160, 161, 165, 173, 177, 178, 183, 186, 188, 190, 198, 214, 219, 219, 221, 224, 227, 228, 230, 234, 235, 236, 279, 281, 283, 285, 285, 285, 302, 305, 306, 311, 311, 311, 312, 314, 316, 317, 319, 320, 321, 321, 323, 337, 339, 340, 341, 342, 343, 345, 347, 351, 352, 354, 354, 367, 370, 370, 371, 372, 381, 385, 386, 387, 388, 400, 401, 402, 413, 424, 425, 425, 428, 443, 443, 446, 453, 454, 455, 469, 470, 472, 506, 520, 522, 523, 549, 551, 552, 557, 563, 565, 577, 580, 583, 585, 586], "permittivity_that_each_adds": [0.0, 0.0, 0.0, 0.01, 0.0, 0.0, 0.0, 0.01, 0.0, 0.01, 0.0, 0.0, 0.0, 0.01, 0.01, 0.0, 0.02, 0.0, 0.0, 0.0, 0.0, 0.01, 0.02, 0.02, 0.0, 0.01, 0.01, 0.0, 0.0, 0.0, 0.0, 0.04, 0.0, 0.0, 0.0, 0.01, 0.04, 0.0, 0.07, 0.0, 0.05, 0.01, 0.44, 0.04, 0.11, 1.07, 0.94, 1.16, 0.0, 0.19, 0.13, 0.06, 0.16, 0.21, 0.36, 0.07, 0.01, 0.02, 0.25, 0.31, 0.13, 0.38, 0.01, 0.04, 0.02, 0.01, 0.01, 0.0, 0.0, 0.0, 0.0, 0.23, 0.84, 0.59, 0.96, 0.0, 0.0, 0.01, 0.0, 0.0, 0.0, 0.0, 0.0, 0.0, 0.0, 0.02, 0.02, 0.03, 0.0, 0.0, 0.0, 0.0, 0.0, 0.02, 0.01, 0.02, 0.0, 0.0, 0.0, 0.0, 0.0, 0.0, 0.0, 0.0, 0.0, 0.0, 0.03, 0.04, 0.03, 0.0, 0.0, 0.0, 0.0, 0.0, 0.0, 0.0, 0.0], "other_optical_frequencies_cm-1": [], "highest_polar_longitudinal_frequency_cm-1": 624}, "structure": {"cell": {"a": 15.073, "b": 10.658, "c": 10.653, "beta": 134.97}, "sites": [["Gd", "2a", 0, 0, 0], ["Gd", "2a", 0, 0.4985, 0], ["Gd", "4c", 0.0322, 0.7174, 0.7814], ["Y", "2b", 0, 0.4344, 0.5], ["Y", "2b", 0, 0.9358, 0.5], ["Y", "4c", 0.0329, 0.2174, 0.2837], ["Y", "4c", 0.2478, 0.2166, 0.7483], ["Y", "4c", 0.2498, 0.218, 0.2498], ["Y", "4c", 0.2496, 0.4673, 0.9665], ["Y", "4c", 0.2496, 0.9673, 0.5318], ["O", "4c", 0.1084, 0.0876, 0.5098], ["O", "4c", 0.1103, 0.3457, 0.2104], ["O", "4c", 0.1109, 0.5866, 0.707], ["O", "4c", 0.1127, 0.8467, 0.0149], ["O", "4c", 0.1189, 0.3163, 0.7594], ["O", "4c", 0.1211, 0.1202, 0.9787], ["O", "4c", 0.121, 0.8177, 0.4821], ["O", "4c", 0.1232, 0.6188, 0.264], ["O", "4c", 0.1518, 0.3579, 0.5221], ["O", "4c", 0.1528, 0.0782, 0.2837], ["O", "4c", 0.1523, 0.8598, 0.7815], ["O", "4c", 0.1534, 0.5764, 0.0231]], "relaxed_in": "r²SCAN", "starting_structure": "a guess, made by putting other elements into another crystal's structure, and relaxing or resizing it with learned potentials"}, "ground_state": {"method": "r²SCAN", "program": "dft", "energy_above_hull_meV_per_atom": 1, "magnetic_order": "ferrimagnetic", "kind_of_order_is_decided_in_this_method": false}, "notes_on_the_results": {"notes": ["Of the 9.34 that the ions add to the mean permittivity, 1.16 comes from the vibration at 285 cm⁻¹ (kinetic energy 75% O and 23% Y), 1.07 from that at 285 cm⁻¹ (74% O and 24% Y) and 0.96 from that at 354 cm⁻¹ (89% O). The lowest vibration that adds 0.1 or more is at 279 cm⁻¹ (60% Y, 28% O and 11% Gd), and adds 0.44. The polar vibrations' mean frequency, weighted by what each adds and taken over inverse squares, is 306 cm⁻¹. That leaves out those under 165 cm⁻¹, which together add only 0.09.", "The lowest optical vibration's kinetic energy is 76% Gd and 18% Y, and the highest one's 96% O.", "For comparison, the crystal was relaxed again and calculated wholly in PBEsol. Its volume there is 2.0% smaller. That gives a mean electronic permittivity of 4.19 and a static one of 13.9, with the lowest vibration at 97 cm⁻¹. That relaxation, and any run in PBEsol with phonons or Berry phases, count in this record's times, but not in its values.", "The remaining notes are on the crystal's structure and ground state.", "The magnetic order is undecided, since the lowest states are too close to rank with confidence. Its opposed Gd moments are equal, as in an antiferromagnet, and it counts as ferrimagnetic only because no symmetry relates their sites."]}, "run_times": {"this_property": ["r²SCAN finite-difference Γ-point phonons with their ground state (40 atoms, 24 k-points, spin-polarised): 1.9 h on 16 vCPUs (AMD EPYC).", "r²SCAN single point with Berry-phase polarisation, 121 runs (40 atoms, 3×3×3 k-mesh, spin-polarised): 4.3 to 11 min each on 16 vCPUs (AMD EPYC), summing to 12 h.", "HSE06 single point (40 atoms, 4 k-points, spin-polarised): 73 s on 16 vCPUs (AMD EPYC).", "HSE06 DFPT permittivity and Born charges with their ground state (40 atoms, 4 k-points, spin-polarised): 29 min on 32 vCPUs (AMD EPYC).", "PBEsol single point, 2 runs (40 atoms, spin-polarised): 26 s (24 k-points) and 62 s (4×4×4 k-mesh) on 16 vCPUs (AMD EPYC).", "PBEsol relaxation (40 atoms, 24 k-points, spin-polarised, 6 steps): 54 s on 16 vCPUs (AMD EPYC).", "PBEsol single point with band energies, 2 runs (40 atoms, 4×4×4 k-mesh, spin-polarised): 1.7 min (bands at 30 k-points) and 2.3 min (bands at 69 k-points) on 16 vCPUs (AMD EPYC).", "PBEsol DFPT Γ-point phonons, permittivity and Born charges with their ground state (40 atoms, 24 k-points, 64-point k-mesh for the field's response in a reduced basis, spin-polarised): 3.0 h on 16 vCPUs (AMD EPYC).", "Together these used 291 vCPU-hours."]}}